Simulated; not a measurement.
{"material": "amorphous SiO₂/largely crystalline HfO₂ with an oxide layer of 50% Ce and 50% Dy", "family": "dipole layers between amorphous silica and largely crystalline hafnia", "design": {"dopant": "Ce", "codopant": "Dy", "share": 50}, "added_cations_1e14_per_cm2": {"Ce": 3.63, "Dy": 3.63}, "method": "Learned potentials made this structure. NEP89 quenched the two films, and PET-MAD relaxed them, and then, with every mass set to 25 u, melted the middle of the stack at 5000 K, held it at 3200 K for 4.5 ps, cooled it to 1400 K in 9 ps and then to 100 K, and relaxed it. r²SCAN in our DFT code at 500 eV (PAW, Γ point, dipole correction) then relaxed it for up to 12 steps, towards 0.12 eV/Å. Atoms tagged 0 stayed where the potentials put them, and those tagged 2 moved as one body. The undoped stacks' and crystalline oxides' values were calculated beforehand in our DFT code, with the same PAW files. A threshold shift is the vacuum step of a blank, which is the same stack with a layer of HfO₂, less this stack's. The learned potential is poor for open 4f shells, so it melted Y in place of Dy, and only the DFT relaxation tells the two apart. There Dy is trivalent, with its 4f electrons held in the core, so their levels are left out of the gap.", "check_against_measurements": "This method missed its check: for six elements, differences between mean shifts were 0.32 V off, where 0.25 was allowed and predicting no change gives 0.44. That supports a large change's direction, and not its size. The other quantities are unchecked. No measured shift was compared for Ce. Measured with Dy alone, in other stacks: about −0.25 V from a 1 nm cap, of which an unknown share reached the interface (Van Elshocht et al., Journal of Vacuum Science and Technology B 27, 209, 2009).", "limits": "There is no silicon channel, gate metal or fixed charge, and the layer was put at the interface by hand. The potentials have no explicit long-range electrostatics. PET-MAD's energies favour large dipoles more than r²SCAN's do, so it probably exaggerates differences between layers. The slab's free faces can set its gap. The melt's height is fixed by an assumed volume for each oxide, which the added thickness mostly repeats.", "note": "This is one small glass. Its step scatters from glass to glass by 0.6 to 1.2 V, depending on the layer, so only the mean of many is a prediction. A state's shares are as our DFT code divides it among the atoms, and another division would give other shares.", "caution": "Some of these results are doubtful; see the notes after them.", "zero_of_the_shifts": "The blank only adds HfO₂ to HfO₂, which should shift nothing, yet its vacuum step lies 0.26 ± 0.05 V from that of the stack with no layer, for an unknown cause. So the zero of these shifts is unsure by about that much, and those from the blank were mostly more negative than the measured ones.", "threshold_shift_of_all_cells_V": {"mean": -0.493, "standard_error": 0.064, "cells": 121, "mean_from_the_stack_with_no_layer": -0.224}, "r2SCAN": {"vacuum_step_hafnia_less_silica_eV": -1.184, "slab_gap_eV": 1.417, "highest_filled_state_shares": {"Si": 0.01, "O": 0.93, "Hf": 0.02, "Ce": 0.03, "Dy": 0.01}, "lowest_empty_state_shares": {"Si": 0.0, "O": 0.03, "Hf": 0.0, "Ce": 0.97, "Dy": 0.0}, "threshold_shift_V": -0.416, "largest_force_left_eV_per_angstrom": 0.377, "dopants": {"Ce": {"effective_coordination_number": 4.46, "oxygen_bond_angstrom": 2.192, "share_of_its_oxygens_on_Si": 0.58, "share_of_its_oxygens_on_Hf": 0.58}, "Dy": {"effective_coordination_number": 5.61, "oxygen_bond_angstrom": 2.257, "share_of_its_oxygens_on_Si": 0.24, "share_of_its_oxygens_on_Hf": 0.76}}, "Si_O_Si_bridges": 39, "oxygens_on_one_Si": 18, "O_O_bonds": 0}, "structure_from_the_learned_potentials": {"cell_angstrom": [10.5, 10.5, 29.0], "elements": "Si Si Si Si O Si O O O O O O O O Si O Si O O O O Si Si O Si O Si Si O Si O Si O O Si O O Si Si O Si O O O Si O Si O O O O O O O O Si O O O Si O O O O O O Si O O O Si O O O O Hf Hf Hf O O Hf O Hf O Hf O O Hf O O Hf Hf O O Hf Hf O O Hf Hf O O O O Hf O O Hf O Hf O O Hf O O O O O O O Hf O O O O Hf Hf O O O O O Hf Hf O O O O O O O O Hf Hf O Ce Dy O Dy O Dy O O O Ce Ce Ce O O O O O O Dy O O", "tags": "1011010101001010100110011001000000101001000111001101111100101101010111101222222221111221111221211111112211122121212122121112112122111222121222221111111111111111111111", "positions_angstrom": [[1.486, 10.446, 12.354], [0.029, 0.477, 6.065], [9.624, 2.076, 16.74], [1.283, 1.048, 9.693], [0.359, 4.674, 5.426], [7.022, 2.673, 10.724], [9.82, 3.483, 7.448], [5.559, 2.772, 10.056], [0.684, 6.24, 7.635], [9.714, 6.116, 15.467], [0.181, 1.954, 5.413], [3.672, 9.9, 7.717], [0.428, 7.494, 9.798], [10.15, 7.222, 5.437], [4.711, 3.917, 9.31], [7.643, 7.976, 5.515], [10.412, 6.081, 9.058], [6.54, 6.491, 7.313], [8.519, 3.264, 5.145], [2.257, 10.444, 13.801], [8.864, 8.783, 14.978], [5.299, 6.483, 8.325], [2.772, 0.63, 7.116], [10.105, 3.972, 13.565], [7.0, 10.1, 10.454], [7.267, 3.893, 7.367], [9.726, 9.904, 8.586], [6.77, 3.501, 13.643], [4.418, 3.445, 7.816], [9.18, 8.419, 5.941], [9.658, 9.838, 5.266], [4.358, 3.107, 6.246], [4.987, 6.878, 5.234], [2.139, 1.494, 8.344], [9.459, 7.333, 14.417], [1.559, 10.446, 6.273], [7.055, 3.684, 12.016], [0.732, 6.16, 6.005], [6.57, 6.749, 5.724], [5.225, 7.922, 8.996], [3.713, 6.039, 5.897], [9.44, 8.628, 7.56], [3.912, 6.239, 7.501], [1.946, 2.773, 14.991], [4.332, 9.276, 9.086], [10.485, 0.564, 12.614], [8.556, 4.02, 8.322], [9.779, 0.637, 7.51], [4.499, 5.272, 12.278], [2.508, 6.608, 11.18], [2.232, 6.563, 5.504], [0.152, 2.075, 10.029], [5.582, 5.317, 9.404], [6.867, 7.457, 16.435], [8.174, 3.216, 9.706], [3.135, 5.131, 11.407], [7.074, 5.351, 5.074], [8.817, 5.601, 8.645], [0.464, 7.727, 13.931], [9.993, 3.36, 5.836], [0.342, 4.965, 10.093], [2.146, 0.809, 11.107], [3.708, 4.437, 5.549], [0.607, 10.053, 9.398], [3.584, 1.677, 6.157], [8.428, 6.918, 13.202], [7.146, 3.866, 5.742], [3.324, 4.315, 10.004], [3.003, 8.785, 9.874], [8.344, 9.981, 9.494], [1.792, 7.95, 10.596], [5.812, 2.971, 5.512], [7.72, 0.148, 20.3], [0.698, 6.64, 23.873], [7.702, 6.64, 23.866], [4.201, 0.021, 22.395], [5.95, 2.685, 23.496], [7.701, 0.023, 22.397], [5.951, 4.156, 22.103], [9.453, 6.684, 21.91], [9.45, 2.685, 23.502], [5.411, 2.71, 14.082], [2.359, 1.347, 19.714], [2.389, 5.443, 18.076], [0.548, 9.656, 18.016], [5.952, 6.684, 21.91], [9.452, 4.156, 22.112], [7.716, 9.127, 16.712], [2.095, 5.592, 14.74], [9.266, 8.724, 17.867], [4.212, 4.374, 18.176], [7.701, 5.271, 22.393], [7.697, 3.833, 23.923], [7.634, 5.501, 20.187], [0.701, 5.273, 22.398], [5.922, 9.816, 19.63], [8.162, 2.9, 19.713], [0.653, 0.102, 20.138], [2.07, 0.893, 15.651], [5.476, 6.306, 15.733], [4.122, 0.286, 20.18], [6.92, 8.925, 11.56], [2.448, 1.436, 21.913], [2.45, 9.409, 22.112], [9.328, 1.392, 19.899], [4.01, 1.016, 15.99], [9.616, 0.908, 17.91], [0.699, 0.023, 22.399], [5.953, 1.433, 21.913], [5.974, 6.658, 19.791], [2.447, 6.687, 21.915], [6.009, 5.586, 18.028], [4.201, 5.272, 22.394], [0.55, 2.622, 19.822], [4.202, 6.638, 23.869], [7.283, 0.212, 15.439], [9.45, 9.407, 22.107], [4.202, 3.83, 23.921], [0.918, 8.09, 19.124], [5.952, 9.405, 22.106], [0.85, 4.281, 18.755], [5.787, 3.006, 18.091], [2.899, 3.073, 18.926], [0.7, 1.39, 23.874], [6.293, 10.284, 17.772], [7.66, 4.193, 18.42], [2.451, 2.685, 23.499], [0.758, 5.573, 20.277], [7.699, 9.082, 23.923], [0.698, 9.083, 23.924], [4.291, 5.401, 20.11], [1.428, 9.338, 16.236], [0.445, 4.531, 15.131], [2.45, 7.935, 23.5], [4.201, 9.08, 23.923], [0.701, 3.833, 23.926], [4.609, 8.158, 19.576], [7.701, 1.39, 23.872], [7.241, 8.162, 19.527], [4.2, 1.388, 23.868], [2.451, 4.158, 22.11], [9.45, 1.436, 21.916], [5.951, 7.934, 23.496], [9.45, 7.934, 23.496], [1.899, 0.757, 17.823], [2.361, 7.816, 14.778], [2.625, 6.988, 19.702], [3.823, 7.334, 16.176], [9.406, 7.033, 19.575], [0.215, 3.302, 16.925], [0.249, 3.516, 11.563], [10.155, 1.208, 15.473], [7.252, 1.11, 11.197], [5.26, 7.358, 13.969], [6.473, 6.797, 12.469], [5.911, 1.733, 16.29], [8.725, 0.462, 13.81], [2.232, 4.109, 12.284], [7.91, 2.424, 14.082], [5.51, 10.253, 9.702], [8.183, 2.841, 16.837], [4.457, 4.518, 16.151], [6.591, 5.016, 14.271], [3.546, 3.927, 14.111], [1.448, 8.895, 11.869], [9.482, 5.169, 18.317]]}, "structure_after_r2SCAN": {"cell_angstrom": [10.5, 10.5, 29.0], "elements": "Si Si Si Si O Si O O O O O O O O Si O Si O O O O Si Si O Si O Si Si O Si O Si O O Si O O Si Si O Si O O O Si O Si O O O O O O O O Si O O O Si O O O O O O Si O O O Si O O O O Hf Hf Hf O O Hf O Hf O Hf O O Hf O O Hf Hf O O Hf Hf O O Hf Hf O O O O Hf O O Hf O Hf O O Hf O O O O O O O Hf O O O O Hf Hf O O O O O Hf Hf O O O O O O O O Hf Hf O Ce Dy O Dy O Dy O O O Ce Ce Ce O O O O O O Dy O O", "tags": "1011010101001010100110011001000000101001000111001101111100101101010111101222222221111221111221211111112211122121212122121112112122111222121222221111111111111111111111", "positions_angstrom": [[1.246, 10.368, 12.271], [0.029, 0.477, 6.065], [9.029, 1.964, 16.423], [1.222, 1.024, 9.645], [0.359, 4.674, 5.426], [6.94, 2.77, 10.683], [9.82, 3.483, 7.448], [5.491, 2.767, 10.003], [0.684, 6.24, 7.635], [9.445, 6.167, 15.356], [0.181, 1.954, 5.413], [3.672, 9.9, 7.717], [0.415, 7.437, 9.816], [10.15, 7.222, 5.437], [4.63, 3.925, 9.303], [7.643, 7.976, 5.515], [10.415, 6.044, 9.045], [6.54, 6.491, 7.313], [8.519, 3.264, 5.145], [1.951, 10.421, 13.735], [8.358, 8.68, 14.789], [5.299, 6.483, 8.325], [2.772, 0.63, 7.116], [9.604, 4.233, 13.238], [7.033, 10.203, 10.467], [7.267, 3.893, 7.367], [9.726, 9.904, 8.586], [6.568, 3.388, 13.572], [4.418, 3.445, 7.816], [9.18, 8.419, 5.941], [9.658, 9.838, 5.266], [4.358, 3.107, 6.246], [4.987, 6.878, 5.234], [2.139, 1.494, 8.344], [9.041, 7.274, 14.243], [1.559, 10.446, 6.273], [6.819, 3.789, 11.959], [0.732, 6.16, 6.005], [6.57, 6.749, 5.724], [5.258, 7.919, 9.009], [3.713, 6.039, 5.897], [9.44, 8.628, 7.56], [3.912, 6.239, 7.501], [1.219, 2.712, 14.601], [4.335, 9.261, 9.089], [10.188, 0.327, 12.438], [8.556, 4.02, 8.322], [9.779, 0.637, 7.51], [4.247, 4.979, 12.324], [2.476, 6.525, 11.196], [2.232, 6.563, 5.504], [0.002, 1.968, 9.893], [5.511, 5.332, 9.453], [6.392, 7.35, 16.269], [8.151, 3.321, 9.753], [2.916, 4.97, 11.384], [7.074, 5.351, 5.074], [8.817, 5.601, 8.645], [-0.063, 7.765, 13.584], [9.993, 3.36, 5.836], [0.356, 4.879, 10.014], [1.985, 0.794, 11.11], [3.708, 4.437, 5.549], [0.635, 9.987, 9.349], [3.584, 1.677, 6.157], [8.036, 6.727, 13.063], [7.146, 3.866, 5.742], [3.217, 4.263, 9.946], [3.02, 8.706, 9.861], [8.328, 9.997, 9.47], [1.798, 7.875, 10.577], [5.812, 2.971, 5.512], [7.087, 0.07, 19.987], [0.07, 6.549, 23.569], [7.073, 6.548, 23.562], [3.573, -0.07, 22.091], [5.322, 2.594, 23.192], [7.072, -0.068, 22.093], [5.322, 4.065, 21.799], [8.825, 6.593, 21.606], [8.822, 2.594, 23.198], [5.198, 2.584, 13.938], [1.734, 1.272, 19.444], [1.783, 5.353, 17.761], [-0.04, 9.556, 17.743], [5.324, 6.592, 21.606], [8.823, 4.065, 21.808], [7.162, 9.057, 16.473], [1.664, 5.495, 14.454], [8.683, 8.65, 17.65], [3.598, 4.285, 17.911], [7.073, 5.18, 22.089], [7.068, 3.742, 23.619], [7.015, 5.406, 19.884], [0.073, 5.182, 22.094], [5.29, 9.721, 19.356], [7.562, 2.818, 19.427], [0.03, 0.014, 19.834], [1.414, 0.889, 15.446], [5.024, 6.201, 15.511], [3.5, 0.204, 19.878], [7.131, 9.315, 11.812], [1.819, 1.345, 21.609], [1.821, 9.318, 21.808], [8.703, 1.296, 19.593], [3.322, 1.513, 15.657], [8.983, 0.815, 17.613], [0.07, -0.068, 22.095], [5.324, 1.342, 21.609], [5.362, 6.58, 19.499], [1.819, 6.596, 21.611], [5.406, 5.502, 17.737], [3.572, 5.18, 22.09], [-0.067, 2.535, 19.526], [3.574, 6.547, 23.564], [6.76, 0.127, 15.156], [8.822, 9.316, 21.803], [3.573, 3.739, 23.617], [0.326, 8.002, 18.842], [5.323, 9.314, 21.802], [0.236, 4.186, 18.458], [5.198, 2.914, 17.821], [2.292, 2.984, 18.644], [0.072, 1.299, 23.57], [5.646, 10.177, 17.47], [7.062, 4.113, 18.146], [1.822, 2.594, 23.195], [0.137, 5.49, 19.966], [7.071, 8.99, 23.619], [0.069, 8.992, 23.62], [3.679, 5.3, 19.802], [0.899, 9.212, 15.986], [0.001, 4.473, 14.85], [1.821, 7.844, 23.196], [3.573, 8.989, 23.618], [0.073, 3.742, 23.622], [3.978, 8.062, 19.302], [7.073, 1.299, 23.568], [6.618, 8.084, 19.229], [3.572, 1.297, 23.564], [1.822, 4.066, 21.806], [8.822, 1.345, 21.612], [5.323, 7.842, 23.192], [8.821, 7.843, 23.192], [1.322, 0.671, 17.549], [1.824, 7.722, 14.517], [2.014, 6.886, 19.417], [3.403, 7.32, 15.822], [8.811, 6.934, 19.286], [-0.379, 3.187, 16.641], [-0.038, 3.42, 11.443], [9.665, 1.038, 15.241], [7.259, 1.243, 11.113], [5.058, 7.19, 13.702], [6.174, 6.374, 12.309], [5.383, 1.586, 16.104], [8.238, 0.175, 13.455], [1.95, 3.937, 12.148], [7.733, 2.28, 13.778], [5.514, 10.214, 9.761], [7.58, 2.732, 16.524], [3.914, 4.48, 15.889], [6.351, 4.865, 14.264], [3.14, 3.562, 14.054], [1.49, 8.806, 11.863], [8.868, 5.079, 18.02]]}, "notes_on_the_results": {"known_limit": "Where our DFT code holds a lanthanide's 4f shell in the core, it uses pslibrary's PAW files with an added f projector. That projector was set by agreement with VASP, so a repeat in VASP isn't wholly independent. "}, "run_times": ["melt and quench of 2 cells with the learned potential PET-MAD, 64 runs (166 atoms): 2,069 to 6,482 s each on 4 vCPUs (AMD EPYC, Intel Xeon).", "r²SCAN relaxation in our DFT code, 128 runs (166 atoms): 449 to 12,205 s each on 16 vCPUs (AMD EPYC, Intel Xeon).", "HSE06 single point in our DFT code, 3 runs (166 atoms): 586 to 864 s each on 16 vCPUs (AMD EPYC, Intel Xeon)."]}